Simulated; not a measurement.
{"material": "amorphous SiO₂/largely crystalline HfO₂ with an oxide layer of 75% Ge and 25% Sr", "family": "dipole layers between amorphous silica and largely crystalline hafnia", "design": {"dopant": "Ge", "codopant": "Sr", "share": 25}, "added_cations_1e14_per_cm2": {"Ge": 5.44, "Sr": 1.81}, "method": "Learned potentials made this structure. NEP89 quenched the two films, and PET-MAD relaxed them, and then, with every mass set to 25 u, melted the middle of the stack at 5000 K, held it at 3200 K for 4.5 ps, cooled it to 1400 K in 9 ps and then to 100 K, and relaxed it. r²SCAN at 500 eV (PAW, Γ point, dipole correction) then relaxed it for up to 12 steps, towards 0.12 eV/Å. Atoms tagged 0 stayed where the potentials put them, and those tagged 2 moved as one body. The undoped stacks' and crystalline oxides' values were calculated beforehand in the DFT code, with the same PAW files. A threshold shift is the vacuum step of a blank, which is the same stack with a layer of HfO₂, less this stack's.", "check_against_measurements": "This method missed its check: for six elements, differences between mean shifts were 0.32 V off, where 0.25 was allowed and predicting no change gives 0.44. That supports a large change's direction, and not its size. The other quantities are unchecked. No measured shift was compared for Ge. Measured with Sr alone, in other stacks: the most negative of five caps of unknown dose (Kirsch et al., Applied Physics Letters, 2008), whose shifts were 0.25 to 0.6 V in size (Sivasubramani et al., VLSI Symposium 2007).", "limits": "There is no silicon channel, gate metal or fixed charge, and the layer was put at the interface by hand. The potentials have no explicit long-range electrostatics. PET-MAD's energies favour large dipoles more than r²SCAN's do, so it probably exaggerates differences between layers. The slab's free faces can set its gap. The melt's height is fixed by an assumed volume for each oxide, which the added thickness mostly repeats.", "note": "This is one small glass. Its step scatters from glass to glass by 0.6 to 1.2 V, depending on the layer, so only the mean of many is a prediction. A state's shares are as the DFT code divides it among the atoms, and another division would give other shares.", "zero_of_the_shifts": "The blank only adds HfO₂ to HfO₂, which should shift nothing, yet its vacuum step lies 0.26 ± 0.05 V from that of the stack with no layer, for an unknown cause. So the zero of these shifts is unsure by about that much, and those from the blank were mostly more negative than the measured ones.", "threshold_shift_of_all_cells_V": {"mean": -0.5, "standard_error": 0.07, "cells": 128, "mean_from_the_stack_with_no_layer": -0.235}, "r2SCAN": {"vacuum_step_hafnia_less_silica_eV": -0.226, "slab_gap_eV": 3.408, "highest_filled_state_shares": {"Si": 0.0, "O": 0.95, "Hf": 0.0, "Ge": 0.03, "Sr": 0.02}, "lowest_empty_state_shares": {"Si": 0.02, "O": 0.61, "Hf": 0.12, "Ge": 0.24, "Sr": 0.02}, "threshold_shift_V": -0.17, "largest_force_left_eV_per_angstrom": 0.065, "dopants": {"Ge": {"effective_coordination_number": 3.9, "oxygen_bond_angstrom": 1.752, "share_of_its_oxygens_on_Si": 0.32, "share_of_its_oxygens_on_Hf": 0.5}, "Sr": {"effective_coordination_number": 5.17, "oxygen_bond_angstrom": 2.518, "share_of_its_oxygens_on_Si": 0.42, "share_of_its_oxygens_on_Hf": 0.33}}, "Si_O_Si_bridges": 41, "oxygens_on_one_Si": 14, "O_O_bonds": 0}, "structure_from_the_learned_potentials": {"cell_angstrom": [10.5, 10.5, 30.0], "elements": "Si O O Si Si Si Si O O Si Si O Si O O O O O O Si O O Si O O O O Si O Si O Si O O O O O O Si O O O Si O Si O Si Si O Si O Si Si O O Si O O O O O O O Si O Si O O O O O O O O O O Hf O O O O O O Hf Hf O Hf Hf Hf Hf O Hf O O Hf Hf Hf O O O O O O Hf Hf O O O O O O O Hf O O Hf O O O O O Hf O Hf O O O O O O O Hf O Hf O Hf Hf O O O Hf O Hf Hf Ge O Ge Ge O Ge O O O O O O O O O O Ge Sr O O Ge Sr", "tags": "1110011111001010100011011001101010001010101110000111001010011011011101011112112112111111121112112111212211211121221112212111221212211211211122111111111111111111111111", "positions_angstrom": [[0.273, 0.927, 12.652], [4.201, 4.335, 10.73], [3.355, 7.995, 11.465], [3.596, 3.694, 6.557], [5.059, 10.08, 8.377], [9.27, 3.576, 11.887], [4.238, 8.58, 15.117], [9.723, 2.122, 12.454], [2.612, 4.543, 15.856], [1.854, 7.39, 11.411], [6.963, 6.134, 8.144], [6.933, 4.547, 8.435], [9.934, 9.236, 10.797], [4.485, 0.013, 5.166], [5.763, 4.103, 12.984], [4.47, 0.942, 7.681], [0.659, 0.649, 14.227], [0.477, 1.61, 7.824], [4.698, 9.013, 7.229], [1.615, 8.083, 7.016], [6.905, 1.472, 17.301], [10.208, 5.806, 9.281], [4.222, 6.594, 6.51], [0.155, 4.253, 11.377], [8.204, 3.524, 10.664], [10.227, 4.294, 7.166], [6.672, 10.283, 8.543], [4.444, 9.142, 11.179], [3.825, 2.51, 12.592], [5.058, 1.201, 6.163], [8.661, 4.476, 13.078], [3.952, 9.093, 5.765], [9.962, 10.382, 9.646], [4.401, 7.62, 5.229], [2.312, 8.982, 5.807], [0.42, 6.954, 6.943], [1.378, 7.189, 12.951], [8.428, 6.353, 7.442], [4.336, 3.18, 9.575], [5.656, 6.439, 7.252], [0.79, 8.351, 10.661], [4.059, 3.789, 8.104], [3.214, 1.372, 11.571], [3.397, 1.932, 10.066], [7.278, 3.262, 9.364], [4.502, 2.638, 5.713], [7.608, 0.792, 7.644], [0.862, 3.185, 7.641], [8.03, 2.126, 8.516], [7.178, 7.562, 10.939], [4.018, 0.018, 11.949], [0.822, 4.937, 10.08], [9.959, 5.845, 7.682], [2.048, 3.235, 6.541], [8.605, 8.329, 10.755], [10.395, 0.1, 8.078], [6.82, 7.071, 9.437], [1.39, 3.783, 9.068], [3.802, 5.15, 5.908], [4.274, 9.597, 9.651], [4.925, 9.069, 16.526], [8.996, 0.065, 7.215], [9.043, 2.662, 17.487], [4.258, 4.098, 12.331], [0.916, 9.347, 7.817], [7.703, 2.723, 16.548], [5.846, 2.624, 9.757], [6.72, 0.254, 12.786], [6.688, 1.162, 6.328], [1.927, 5.985, 10.602], [2.917, 7.122, 7.425], [7.004, 6.212, 11.814], [7.254, 10.04, 15.293], [6.666, 3.843, 17.23], [1.23, 9.494, 16.278], [6.76, 0.268, 24.834], [6.992, 5.847, 16.891], [6.882, 5.774, 14.917], [8.69, 6.045, 23.193], [6.179, 6.19, 21.88], [10.022, 7.644, 18.015], [9.954, 4.004, 22.452], [3.403, 7.204, 15.356], [8.518, 0.946, 18.677], [0.534, 9.401, 18.282], [7.095, 9.739, 18.434], [5.618, 2.672, 18.65], [5.475, 6.146, 19.995], [0.229, 2.347, 21.574], [5.288, 5.845, 23.703], [6.986, 8.587, 20.766], [5.612, 2.402, 21.903], [7.262, 6.316, 19.06], [3.6, 9.436, 23.661], [5.73, 10.111, 20.081], [10.317, 5.91, 21.836], [7.626, 7.623, 22.487], [5.878, 4.071, 20.069], [5.107, 5.964, 17.658], [1.066, 8.542, 20.241], [6.672, 4.846, 24.677], [4.61, 0.884, 18.682], [0.392, 7.546, 22.957], [5.52, 9.887, 23.643], [3.052, 8.511, 19.75], [5.005, 8.222, 19.308], [7.434, 2.711, 22.744], [3.617, 7.48, 21.392], [3.517, 5.35, 19.773], [3.869, 10.162, 20.908], [2.012, 2.508, 22.578], [9.904, 5.155, 20.001], [2.764, 0.58, 22.406], [6.086, 7.915, 23.813], [5.958, 8.585, 11.381], [8.234, 8.036, 19.219], [2.443, 7.478, 18.102], [6.405, 0.3, 22.026], [4.646, 4.132, 22.68], [1.473, 0.851, 20.715], [3.533, 6.576, 24.205], [2.9, 4.143, 21.477], [7.604, 7.822, 16.929], [2.687, 1.535, 19.244], [8.568, 9.302, 23.105], [9.912, 0.836, 22.548], [9.59, 10.449, 17.363], [8.925, 2.432, 24.783], [9.187, 7.504, 21.005], [1.861, 5.671, 22.171], [4.48, 1.322, 23.23], [10.327, 3.775, 18.733], [7.706, 2.737, 15.005], [8.202, 0.96, 23.664], [9.611, 2.195, 19.877], [10.276, 9.274, 21.784], [8.326, 4.087, 23.878], [3.959, 2.402, 20.655], [1.5, 3.391, 20.088], [6.753, 1.53, 19.961], [2.483, 7.703, 22.961], [1.479, 9.635, 22.709], [3.15, 5.707, 17.819], [2.142, 6.077, 14.393], [6.646, 9.298, 16.737], [9.419, 9.853, 19.802], [10.402, 6.231, 17.044], [6.849, 9.264, 13.566], [10.065, 10.021, 12.237], [7.114, 5.268, 13.278], [0.413, 6.611, 15.442], [5.361, 8.35, 14.002], [2.355, 10.182, 18.557], [2.962, 1.639, 15.548], [1.636, 1.176, 11.83], [3.294, 9.769, 14.517], [3.246, 5.039, 13.128], [9.003, 5.22, 17.172], [3.711, 3.274, 17.89], [8.076, 8.107, 13.399], [2.519, 2.963, 16.597], [5.748, 1.724, 14.183], [1.08, 5.145, 17.79], [1.313, 2.314, 17.691], [2.003, 0.15, 15.28], [9.709, 8.919, 14.847]]}, "structure_after_r2SCAN": {"cell_angstrom": [10.5, 10.5, 30.0], "elements": "Si O O Si Si Si Si O O Si Si O Si O O O O O O Si O O Si O O O O Si O Si O Si O O O O O O Si O O O Si O Si O Si Si O Si O Si Si O O Si O O O O O O O Si O Si O O O O O O O O O O Hf O O O O O O Hf Hf O Hf Hf Hf Hf O Hf O O Hf Hf Hf O O O O O O Hf Hf O O O O O O O Hf O O Hf O O O O O Hf O Hf O O O O O O O Hf O Hf O Hf Hf O O O Hf O Hf Hf Ge O Ge Ge O Ge O O O O O O O O O O Ge Sr O O Ge Sr", "tags": "1110011111001010100011011001101010001010101110000111001010011011011101011112112112111111121112112111212211211121221112212111221212211211211122111111111111111111111111", "positions_angstrom": [[0.239, 1.004, 12.684], [4.188, 4.392, 10.743], [3.31, 8.052, 11.471], [3.596, 3.694, 6.557], [5.059, 10.08, 8.377], [9.242, 3.641, 11.894], [4.164, 8.749, 15.122], [9.685, 2.197, 12.485], [2.509, 4.689, 15.94], [1.82, 7.412, 11.415], [6.963, 6.134, 8.144], [6.933, 4.547, 8.435], [9.91, 9.287, 10.828], [4.485, 0.013, 5.166], [5.735, 4.205, 12.998], [4.47, 0.942, 7.681], [0.583, 0.762, 14.274], [0.477, 1.61, 7.824], [4.698, 9.013, 7.229], [1.615, 8.083, 7.016], [6.797, 1.648, 17.387], [10.198, 5.805, 9.278], [4.222, 6.594, 6.51], [0.137, 4.294, 11.38], [8.19, 3.565, 10.661], [10.227, 4.294, 7.166], [6.672, 10.283, 8.543], [4.401, 9.198, 11.18], [3.811, 2.585, 12.613], [5.058, 1.201, 6.163], [8.621, 4.547, 13.075], [3.952, 9.093, 5.765], [9.96, 10.402, 9.643], [4.401, 7.62, 5.229], [2.312, 8.982, 5.807], [0.42, 6.954, 6.943], [1.344, 7.182, 12.941], [8.428, 6.353, 7.442], [4.327, 3.222, 9.598], [5.656, 6.439, 7.252], [0.739, 8.368, 10.68], [4.059, 3.789, 8.104], [3.19, 1.443, 11.604], [3.375, 1.988, 10.092], [7.27, 3.264, 9.366], [4.502, 2.638, 5.713], [7.608, 0.792, 7.644], [0.862, 3.185, 7.641], [8.03, 2.126, 8.516], [7.136, 7.631, 10.934], [3.984, 0.076, 11.948], [0.822, 4.95, 10.077], [9.959, 5.845, 7.682], [2.048, 3.235, 6.541], [8.557, 8.411, 10.81], [10.395, 0.1, 8.078], [6.828, 7.063, 9.45], [1.39, 3.783, 9.068], [3.802, 5.15, 5.908], [4.242, 9.63, 9.642], [4.808, 9.222, 16.556], [8.996, 0.065, 7.215], [8.941, 2.823, 17.568], [4.227, 4.181, 12.356], [0.916, 9.347, 7.817], [7.6, 2.899, 16.632], [5.835, 2.651, 9.781], [6.717, 0.383, 12.793], [6.688, 1.162, 6.328], [1.918, 6.018, 10.58], [2.917, 7.122, 7.425], [7.0, 6.355, 11.908], [7.116, 10.252, 15.379], [6.583, 4.027, 17.323], [1.161, 9.682, 16.395], [6.624, 0.431, 24.931], [6.891, 6.027, 16.937], [6.828, 5.886, 14.954], [8.554, 6.208, 23.291], [6.042, 6.359, 21.969], [9.921, 7.817, 18.051], [9.818, 4.167, 22.549], [3.357, 7.356, 15.327], [8.404, 1.118, 18.772], [0.426, 9.567, 18.394], [6.963, 9.908, 18.516], [5.522, 2.847, 18.738], [5.393, 6.298, 20.078], [0.094, 2.512, 21.677], [5.152, 6.008, 23.8], [6.858, 8.737, 20.846], [5.471, 2.582, 22.013], [7.154, 6.498, 19.108], [3.464, 9.599, 23.759], [5.607, 10.281, 20.178], [10.181, 6.073, 21.943], [7.49, 7.786, 22.584], [5.778, 4.238, 20.159], [5.006, 6.118, 17.714], [0.932, 8.706, 20.324], [6.536, 5.009, 24.774], [4.505, 1.062, 18.782], [0.256, 7.708, 23.055], [5.384, 10.05, 23.74], [2.936, 8.67, 19.836], [4.878, 8.39, 19.391], [7.298, 2.874, 22.841], [3.474, 7.663, 21.494], [3.429, 5.522, 19.873], [3.738, 10.337, 20.986], [1.876, 2.671, 22.675], [9.777, 5.321, 20.094], [2.628, 0.742, 22.503], [5.95, 8.078, 23.911], [5.921, 8.657, 11.357], [8.125, 8.203, 19.312], [2.334, 7.615, 18.2], [6.269, 0.463, 22.123], [4.51, 4.294, 22.777], [1.346, 1.021, 20.815], [3.398, 6.739, 24.302], [2.76, 4.312, 21.571], [7.486, 8.011, 16.974], [2.577, 1.691, 19.349], [8.433, 9.465, 23.202], [9.777, 0.999, 22.646], [9.46, 10.592, 17.453], [8.789, 2.595, 24.88], [9.054, 7.665, 21.101], [1.725, 5.834, 22.268], [4.344, 1.485, 23.327], [10.205, 3.953, 18.826], [7.604, 2.917, 15.089], [8.066, 1.123, 23.761], [9.496, 2.365, 19.965], [10.144, 9.442, 21.891], [8.19, 4.25, 23.976], [3.836, 2.576, 20.762], [1.377, 3.561, 20.19], [6.647, 1.687, 20.043], [2.348, 7.866, 23.058], [1.343, 9.798, 22.807], [3.057, 5.849, 17.92], [2.102, 6.176, 14.443], [6.517, 9.488, 16.817], [9.291, 10.02, 19.895], [10.334, 6.384, 17.102], [6.824, 9.42, 13.625], [10.055, 10.106, 12.238], [7.086, 5.351, 13.329], [0.397, 6.769, 15.52], [5.293, 8.557, 14.006], [2.246, 10.341, 18.67], [2.857, 1.795, 15.633], [1.615, 1.266, 11.887], [3.192, 9.929, 14.547], [3.223, 5.107, 13.18], [8.904, 5.405, 17.23], [3.619, 3.444, 17.978], [8.074, 8.287, 13.573], [2.423, 3.115, 16.69], [5.716, 1.837, 14.214], [0.985, 5.29, 17.888], [1.223, 2.465, 17.79], [1.921, 0.3, 15.35], [9.555, 9.154, 15.141]]}, "run_times": ["melt and quench of 2 cells with the learned potential PET-MAD, 64 runs (166 atoms): 2,012 to 7,295 s each on 4 vCPUs (AMD EPYC, Intel Xeon).", "r²SCAN relaxation, 128 runs (166 atoms): 103 to 1,021 s each on 16 vCPUs (AMD EPYC, Intel Xeon).", "HSE06 single point, 4 runs (166 atoms): 735 to 802 s each on 16 vCPUs (AMD EPYC, Intel Xeon)."]}